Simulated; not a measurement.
{"material": "amorphous Hf₆₂Si₂₇Zr₁₁ oxide", "nominal_atomic_percent": {"Hf": 20.67, "O": 66.67, "Si": 9.0, "Zr": 3.67}, "how_its_cells_were_made": "The learned potential PET-MAD-S 1.6 cooled 6 melts of about 100 atoms (starting temperature 4100 to 4500 K) at 91 to 99 K/ps, with its pressure corrected to DFT's, to 45% of their starting temperature, and then to 300 K in a few ps. VASP, in r²SCAN+rVV10 without spin, then relaxed each glass's atoms and volume at 0 K. Springs kept the hot anions from pairing. So fast a quench leaves more disorder than a real glass has, and the composition may really crystallise or unmix.", "cell": "Number 4 of 6. One cell's values scatter about the glass's.", "atoms_in_the_cell": {"Hf": 20, "O": 66, "Si": 9, "Zr": 4}, "structure": {"method": "A learned potential's quench, last relaxed in r²SCAN+rVV10 by our DFT code.", "cubic_cell_side_angstrom": 10.966, "positions_angstrom": {"Hf": [[5.67, 0.21, 2.15], [2.43, 3.21, 10.94], [8.47, 3.68, 5.9], [10.47, 1.24, 10.34], [0.29, 6.51, 9.61], [4.34, 5.94, 9.89], [3.31, 1.79, 5.71], [2.7, 5.34, 4.73], [5.07, 3.38, 1.95], [6.24, 8.46, 10.77], [1.49, 8.52, 1.44], [1.03, 3.3, 7.57], [4.63, 6.82, 2.43], [7.49, 0.42, 8.17], [10.82, 9.25, 4.32], [7.65, 5.42, 0.36], [10.8, 5.9, 3.67], [6.05, 6.79, 5.83], [7.59, 8.23, 2.8], [10.29, 6.42, 6.7]], "O": [[9.48, 5.23, 5.12], [7.48, 6.99, 9.88], [8.05, 2.46, 7.64], [9.17, 9.59, 2.98], [9.74, 5.52, 10.75], [3.38, 7.84, 7.03], [0.31, 7.62, 2.85], [8.78, 0.64, 9.56], [7.09, 3.93, 1.65], [8.02, 2.77, 4.26], [7.46, 9.26, 8.85], [1.08, 10.06, 2.83], [5.12, 4.89, 8.42], [10.43, 2.89, 6.14], [5.43, 10.34, 0.04], [1.02, 6.21, 5.42], [9.96, 4.62, 2.25], [6.46, 10.14, 3.78], [7.86, 9.37, 0.94], [9.79, 2.91, 0.53], [10.22, 10.81, 0.81], [4.37, 4.93, 3.13], [1.55, 9.39, 5.41], [7.09, 0.0, 6.26], [9.84, 7.72, 5.15], [3.23, 2.49, 1.76], [9.03, 4.82, 7.64], [2.5, 6.69, 9.37], [10.32, 2.93, 8.94], [9.59, 7.34, 8.51], [7.96, 0.8, 1.9], [2.37, 3.29, 8.98], [0.44, 7.91, 10.91], [5.59, 8.77, 5.8], [5.78, 0.95, 8.89], [4.42, 10.91, 5.48], [5.49, 1.89, 3.17], [0.84, 7.78, 7.92], [5.77, 8.45, 1.88], [6.68, 4.72, 6.23], [8.23, 6.74, 1.8], [2.72, 9.45, 8.94], [4.89, 7.8, 9.54], [2.35, 3.71, 5.85], [1.5, 4.95, 3.23], [5.47, 1.78, 0.53], [10.18, 10.85, 5.28], [4.42, 5.51, 6.03], [3.42, 0.9, 9.99], [4.07, 4.39, 0.22], [2.16, 1.44, 4.11], [3.1, 7.36, 1.37], [0.91, 0.38, 9.24], [3.6, 7.35, 4.17], [1.01, 4.67, 0.19], [7.5, 7.23, 7.1], [0.56, 5.22, 7.91], [5.72, 6.29, 0.56], [1.17, 1.78, 0.56], [2.1, 10.2, 0.43], [7.82, 3.98, 9.87], [6.47, 6.93, 3.95], [10.5, 1.9, 3.13], [1.72, 1.42, 6.73], [4.82, 2.82, 6.58], [3.82, 10.72, 2.44]], "Si": [[8.79, 3.57, 8.67], [2.4, 7.99, 8.3], [5.22, 4.33, 6.9], [5.03, 0.79, 10.29], [5.99, 10.3, 5.33], [8.89, 10.45, 1.58], [2.24, 10.69, 9.85], [8.02, 7.75, 8.54], [10.46, 4.38, 0.71]], "Zr": [[0.22, 1.47, 4.96], [3.37, 8.95, 5.4], [8.74, 2.63, 2.47], [2.1, 0.76, 2.13]]}}, "density": {"method": "The volume that VASP's r²SCAN+rVV10 gave after the learned potential's quench.", "known_error": "It was 4% from the measured density (root mean square) in 45 oxide glasses and dense films.", "g_per_cm3": 6.6}, "thermal_conductivity": {"method": "Calculated by the harmonic theory of Allen and Feldman, in r²SCAN+rVV10 without spin, by our plane-wave PAW DFT code. That relaxed the cell's atoms again at its volume, to 0.003 eV/Å, and found its force constants by perturbation theory, at 500 eV and Γ. They were interpolated to 4×4×4 wavevectors, with the long-ranged forces of the Born charges. A mode's diffusivity sums its couplings to the others by the heat flux, and we gave that sum's delta function a Gaussian's standard deviation of 1.2 meV, which is four spacings of the lower half of the modes. The modes have Bose–Einstein statistics, and the structure is frozen at every temperature. Anharmonicity, the long free paths of sound waves, any electrons' heat and a film's interfaces are left out.", "known_error": "It usually reads low, and it failed its check on films. For about 55 bulk oxide glasses at room temperature, it gave a median 0.8 of the measured value, and 0.65 to 1.1 for eight in ten. About a quarter of those were measured as diffusivities, which we multiplied by our own heat capacities. For 19 oxide and nitride films the median was 0.8 too, but that range was 0.5 to 1.6, and it predicted the changes between one laboratory's films no better than assuming none. In–Zn and In–Ga–Zn oxides read 0.45 to 0.75, and no oxide of Hf or Zr could be checked. Other temperatures are nearly unchecked, and the cold values can be much lower still, as Si₃N₄'s was at 100 K.", "at_300_k_w_per_m_k": 0.634, "along_x_y_and_z_at_300_k_w_per_m_k": [0.637, 0.642, 0.621], "by_temperature_w_per_m_k": {"100 K": 0.335, "150 K": 0.447, "200 K": 0.529, "250 K": 0.589, "300 K": 0.634, "400 K": 0.693, "500 K": 0.728, "600 K": 0.75}}, "dielectric_response": {"method": "Perturbation theory in r²SCAN+rVV10 by our DFT code, on a shifted 2×2×2 mesh, with the ions' part from the harmonic modes at Γ. One soft mode can dominate that part in a cell.", "known_error": "These weren't themselves checked against measurements. In 356 oxide cells both constants were a median 2% above those of a method in VASP, whose static constant erred by about 25% against measured oxides. That one was 1.6 to 1.8 times too high for five of nine films with much La or Zr, and only 0.4 to 0.6 of the four highest measured constants, those of Nb₂O₅, SrTa₂O₆, LaLuO₃ and a bismuth borate.", "electronic_dielectric_constant": 3.61, "static_dielectric_constant": 14.1, "mean_born_charges_e": {"Hf": 4.86, "O": -2.24, "Si": 3.52, "Zr": 4.79}}, "run_times": ["r²SCAN+rVV10 relaxation, perturbation theory with a field and Allen–Feldman sums in our DFT code (99 atoms): 863 s on 16 vCPUs (AMD EPYC)."]}